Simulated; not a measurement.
{"formula": "Mg2Cr2O7", "space_group": "P-1", "property": "orbital make-up of the electronic states", "method": {"name": "r²SCAN+U (U = 1 eV on Cr), with Löwdin's projections of the states", "program": "our DFT code", "known_error": "In our tests on eleven compounds of Cr to Ni, VASP's U, which acts on other orbitals than our DFT code's, gave the d states 1 to 9 points more of the valence edge, in one made the lowest empty state another band's, and moved the d states' centre up by up to 0.4 eV and the anion's p down by up to 0.6 in the five where those were compared, while another choice of orbitals often changes a share by 10 to 60% of itself."}, "notes": ["Our DFT code projects the states on free atoms' orbitals, made orthogonal by Löwdin's method, and our own script averages over energy, so counts and shares are approximate.", "A shell's centre is the mean energy of the middle 80% of its filled states, over all its element's atoms, and its marks are the means around their 10% and 90% points. Its count includes its share of the bonds, so a formally empty shell has one too.", "What a shell has below the lowest energy that is counted, as in the 2s bands of N, O and F, is left out, so its count can be short.", "Energies are from the valence-band top, and states are counted down to −12 eV. A shell may have gaps between its marks, so its centre is a mean and needn't be a level. Weight in a distant band can pull a mark far out, and the centre too.", "The U lowers the filled states of the shell that it acts on and raises the empty ones, so these figures depend on its size.", "The shares of the highest filled and the lowest empty state are means over any states that are degenerate with them. Those within 0.3 eV can differ, since a flatter band nearby can outweigh that state.", "The rest of the states lies in shells that aren't named, such as most elements' outer s, or in no orbital, as between the atoms. Most metals' empty p shells aren't projected on, so their neighbours' counts and shares take in part of that weight.", "The remaining notes are on the crystal's structure and ground state.", "r²SCAN+U can choose the wrong magnetic order, or give one to a crystal that really has none."], "caution": "The crystal's structure or ground state is in some doubt; see the notes after the results.", "values": {"filled_shells": {"Cr 3d": {"electrons_per_atom": 3.9, "centre_eV": -4.75, "lower_mark_eV": -6.6, "upper_mark_eV": -0.8}, "O 2p": {"electrons_per_atom": 4.9, "centre_eV": -3.97, "lower_mark_eV": -6.3, "upper_mark_eV": -2.0}}, "shares_within_0.3_eV_of_the_valence_band_top_percent": {"Cr 3d": 52, "O 2p": 43, "the rest": 5}, "shares_within_0.3_eV_of_the_conduction_band_bottom_percent": {"Cr 3d": 54, "O 2p": 38, "the rest": 8}, "shares_of_the_highest_filled_state_percent": {"Cr 3d": 53, "O 2p": 43, "the rest": 5}, "shares_of_the_lowest_empty_state_percent": {"Cr 3d": 54, "O 2p": 35, "the rest": 11}, "other_spins_edge_below_the_valence_band_top_eV": 1.54, "other_spins_edge_above_the_conduction_band_bottom_eV": 0.16, "top_and_bottom_have_opposite_spins": false}, "structure": {"cell": {"a": 4.9, "b": 5.409, "c": 10.525, "alpha": 103.39, "beta": 101.01, "gamma": 97.87}, "sites": [["Mg", "2i", 0.0089, 0.2836, 0.0814], ["Mg", "2i", 0.0768, 0.2927, 0.588], ["Cr", "2i", 0.3403, 0.3202, 0.8789], ["Cr", "2i", 0.4654, 0.1408, 0.3544], ["O", "2i", 0.1149, 0.4623, 0.7774], ["O", "2i", 0.1725, 0.0724, 0.9269], ["O", "2i", 0.2089, 0.064, 0.4316], ["O", "2i", 0.2678, 0.6325, 0.5418], ["O", "2i", 0.2874, 0.5657, 0.0378], ["O", "2i", 0.3408, 0.2512, 0.2331], ["O", "2i", 0.4098, 0.1219, 0.7049]], "relaxed_in": "r²SCAN+U (U = 1 eV on Cr)", "starting_structure": "a guess, made by putting other elements into another crystal's structure, and relaxing or resizing it with learned potentials"}, "ground_state": {"method": "r²SCAN+U", "program": "our DFT code", "energy_above_hull_meV_per_atom": 47, "magnetic_order": "ferromagnetic", "kind_of_order_is_decided_in_this_method": false}, "notes_on_the_results": {"notes": ["The remaining notes are on the crystal's structure and ground state.", "The magnetic order is undecided, since the lowest states are too close to rank with confidence.", "The gap depends on the order: in r²SCAN+U and on the same k-points, another state, with opposed spins and no net moment, has a gap that is 0.06 eV wider.", "The electrons with a U may settle in several states, and this is the lowest that a search found in this cell.", "In our tests on oxides of tetravalent or pentavalent Cr, so narrow a gap in r²SCAN with a U was typically a quarter of HSE06's. So it may be several times too narrow, though the only one that we could set against measurement was too wide."]}, "run_times": {"this_property": ["Our DFT code, r²SCAN+U single point with density of states (22 atoms, 108 k-points, 792-point k-mesh for the density of states, spin-polarised): 4.1 min on 16 vCPUs (AMD EPYC)."]}}